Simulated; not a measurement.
{"formula": "BaW2TeO9", "space_group": "P2_1", "property": "Raman spectrum", "method": {"name": "harmonic modes at Γ, from force constants, Born charges and Raman tensors by perturbation theory in r²SCAN, with Placzek's formula for a powder's areas at 532 nm and 300 K, off resonance", "program": "The DFT code, with our own scripts for the modes, their symmetries and their areas", "known_error": "In our tests on 40 insulators, half of 110 measured Raman lines were met within 1.4%, and nine in ten within 7%; the line of largest area was the one that is measured strongest in 8 of 10 crystals (whose spectra we took from memory), and no efficiency was set against a measured one."}, "notes": ["Strongest means of largest area. Widths aren't calculated, and a narrow line may stand taller.", "Only a few kinds of bond are examined in naming a mode's motion, so it may also stretch others.", "Polar modes are given at their transverse frequencies, with only the Raman area that is scattered within about 15 cm⁻¹ of those. Their longitudinal and oblique waves scatter at other frequencies, and are left out of the lines, the total and the shares.", "Stability away from Γ wasn't calculated.", "The values leave out spin–orbit coupling.", "The remaining notes are on the crystal's structure and ground state.", "A real form can lie above another if it is made at high pressure or temperature. DFT can also misrank two forms, as r²SCAN puts rutile above anatase, and hcp Co above bcc.", "In a wide-gap oxide of Ti, V, Nb, Ta, Mo or W, the gap in r²SCAN is typically 0 to 15% below the measured edge of absorption, by our tests."], "caution": "The crystal's structure or ground state is in some doubt; see the notes after the results.", "structure": {"cell": {"a": 5.518, "b": 7.471, "c": 8.914, "beta": 90.38}, "sites": [["Ba", "2a", 0.2339, 0, 0.4372], ["W", "2a", 0.2797, 0.5201, 0.2638], ["W", "2a", 0.2777, 0.6985, 0.8243], ["Te", "2a", 0.1231, 0.2588, 0.9134], ["O", "2a", 0.0117, 0.144, 0.7037], ["O", "2a", 0.0399, 0.4813, 0.8289], ["O", "2a", 0.0494, 0.3413, 0.1254], ["O", "2a", 0.2074, 0.6779, 0.0564], ["O", "2a", 0.2123, 0.7195, 0.6314], ["O", "2a", 0.2692, 0.3719, 0.416], ["O", "2a", 0.4668, 0.9047, 0.8562], ["O", "2a", 0.4826, 0.0463, 0.1712], ["O", "2a", 0.478, 0.6844, 0.3334]], "relaxed_in": "r²SCAN", "starting_structure": "a measured one from the Crystallography Open Database"}, "values": {"lines_allowed_by_symmetry": 75, "strongest_line_cm-1": 951, "strongest_line_percent_of_area": 17, "strongest_line_efficiency_1e-9_per_cm_per_sr": 290, "total_efficiency_1e-9_per_cm_per_sr": 1700, "lines": [{"frequency_cm-1": 44, "symmetry": "A", "area_percent_of_strongest": null, "kinetic_energy_and_motion": "Ba 49%, W 25%"}, {"frequency_cm-1": 49, "symmetry": "B", "area_percent_of_strongest": null, "kinetic_energy_and_motion": "Ba 67%, O 16%"}, {"frequency_cm-1": 57, "symmetry": "A", "area_percent_of_strongest": 11, "kinetic_energy_and_motion": "W 39%, Ba 36%, O 18%"}, {"frequency_cm-1": 62, "symmetry": "B", "area_percent_of_strongest": 5, "kinetic_energy_and_motion": "W 51%, Ba 29%"}, {"frequency_cm-1": 66, "symmetry": "B", "area_percent_of_strongest": 6, "kinetic_energy_and_motion": "W 37%, Te 26%, Ba 22%"}, {"frequency_cm-1": 71, "symmetry": "A", "area_percent_of_strongest": 5, "kinetic_energy_and_motion": "Ba 63%, W 22%"}, {"frequency_cm-1": 77, "symmetry": "A", "area_percent_of_strongest": 18, "kinetic_energy_and_motion": "Te 35%, O 31%, W 25%"}, {"frequency_cm-1": 88, "symmetry": "B", "area_percent_of_strongest": 2, "kinetic_energy_and_motion": "W 37%, O 27%, Ba 24%"}, {"frequency_cm-1": 91, "symmetry": "A", "area_percent_of_strongest": 3, "kinetic_energy_and_motion": "Ba 41%, W 26%, Te 19%"}, {"frequency_cm-1": 95, "symmetry": "A", "area_percent_of_strongest": 4, "kinetic_energy_and_motion": "Ba 39%, W 36%, O 24%"}, {"frequency_cm-1": 98, "symmetry": "B", "area_percent_of_strongest": 3, "kinetic_energy_and_motion": "Ba 54%, O 23%"}, {"frequency_cm-1": 99, "symmetry": "A", "area_percent_of_strongest": 4, "kinetic_energy_and_motion": "W 30%, Ba 26%, O 26%"}, {"frequency_cm-1": 106, "symmetry": "B", "area_percent_of_strongest": 3, "kinetic_energy_and_motion": "O 32%, Ba 25%, W 24%"}, {"frequency_cm-1": 117, "symmetry": "B", "area_percent_of_strongest": "<1", "kinetic_energy_and_motion": "W 48%, O 35%"}, {"frequency_cm-1": 121, "symmetry": "A", "area_percent_of_strongest": 12, "kinetic_energy_and_motion": "W 69%, O 22%"}, {"frequency_cm-1": 131, "symmetry": "A", "area_percent_of_strongest": 12, "kinetic_energy_and_motion": "W 57%, O 35%"}, {"frequency_cm-1": 140, "symmetry": "A", "area_percent_of_strongest": 7, "kinetic_energy_and_motion": "O 53%, Te 33%"}, {"frequency_cm-1": 140, "symmetry": "B", "area_percent_of_strongest": 3, "kinetic_energy_and_motion": "W 37%, O 27%, Ba 23%"}, {"frequency_cm-1": 157, "symmetry": "B", "area_percent_of_strongest": 5, "kinetic_energy_and_motion": "O 75%"}, {"frequency_cm-1": 172, "symmetry": "B", "area_percent_of_strongest": 1, "kinetic_energy_and_motion": "O 49%, Te 25%, W 23%"}, {"frequency_cm-1": 176, "symmetry": "A", "area_percent_of_strongest": 6, "kinetic_energy_and_motion": "O 65%, Te 23%"}, {"frequency_cm-1": 180, "symmetry": "A", "area_percent_of_strongest": 6, "kinetic_energy_and_motion": "O 65%, Te 18%, W 15%"}, {"frequency_cm-1": 180, "symmetry": "B", "area_percent_of_strongest": 1, "kinetic_energy_and_motion": "O 66%, W 20%"}, {"frequency_cm-1": 191, "symmetry": "A", "area_percent_of_strongest": 17, "kinetic_energy_and_motion": "O 61%, Te 28%"}, {"frequency_cm-1": 193, "symmetry": "B", "area_percent_of_strongest": 3, "kinetic_energy_and_motion": "O 42%, Te 33%, W 25%"}, {"frequency_cm-1": 194, "symmetry": "A", "area_percent_of_strongest": 3, "kinetic_energy_and_motion": "O 67%, W 26%"}, {"frequency_cm-1": 210, "symmetry": "B", "area_percent_of_strongest": 4, "kinetic_energy_and_motion": "O 75%, W 17%"}, {"frequency_cm-1": 214, "symmetry": "A", "area_percent_of_strongest": 2, "kinetic_energy_and_motion": "O 63%, W 20%, Te 15%"}, {"frequency_cm-1": 222, "symmetry": "B", "area_percent_of_strongest": 2, "kinetic_energy_and_motion": "O 74%, Te 15%"}, {"frequency_cm-1": 228, "symmetry": "A", "area_percent_of_strongest": 10, "kinetic_energy_and_motion": "O 75%, W 18%"}, {"frequency_cm-1": 230, "symmetry": "B", "area_percent_of_strongest": 4, "kinetic_energy_and_motion": "O 75%, W 16%"}, {"frequency_cm-1": 247, "symmetry": "B", "area_percent_of_strongest": 5, "kinetic_energy_and_motion": "O 81%"}, {"frequency_cm-1": 251, "symmetry": "A", "area_percent_of_strongest": 7, "kinetic_energy_and_motion": "O 86%"}, {"frequency_cm-1": 268, "symmetry": "B", "area_percent_of_strongest": 6, "kinetic_energy_and_motion": "O 78%, W 15%"}, {"frequency_cm-1": 272, "symmetry": "A", "area_percent_of_strongest": 21, "kinetic_energy_and_motion": "O 89%"}, {"frequency_cm-1": 293, "symmetry": "B", "area_percent_of_strongest": 14, "kinetic_energy_and_motion": "O 82%, W 16%"}, {"frequency_cm-1": 295, "symmetry": "A", "area_percent_of_strongest": 7, "kinetic_energy_and_motion": "O 75%, W 16%"}, {"frequency_cm-1": 321, "symmetry": "A", "area_percent_of_strongest": 17, "kinetic_energy_and_motion": "O 91%"}, {"frequency_cm-1": 327, "symmetry": "A", "area_percent_of_strongest": 18, "kinetic_energy_and_motion": "O 96%"}, {"frequency_cm-1": 341, "symmetry": "B", "area_percent_of_strongest": 4, "kinetic_energy_and_motion": "O 93%"}, {"frequency_cm-1": 353, "symmetry": "A", "area_percent_of_strongest": 10, "kinetic_energy_and_motion": "O 94%"}, {"frequency_cm-1": 356, "symmetry": "B", "area_percent_of_strongest": 10, "kinetic_energy_and_motion": "O 90%"}, {"frequency_cm-1": 361, "symmetry": "B", "area_percent_of_strongest": 2, "kinetic_energy_and_motion": "O 90%"}, {"frequency_cm-1": 373, "symmetry": "A", "area_percent_of_strongest": 4, "kinetic_energy_and_motion": "O 89%"}, {"frequency_cm-1": 385, "symmetry": "A", "area_percent_of_strongest": 7, "kinetic_energy_and_motion": "O 96%"}, {"frequency_cm-1": 391, "symmetry": "B", "area_percent_of_strongest": "<1", "kinetic_energy_and_motion": "O 93%"}, {"frequency_cm-1": 410, "symmetry": "B", "area_percent_of_strongest": 2, "kinetic_energy_and_motion": "O 97%"}, {"frequency_cm-1": 411, "symmetry": "A", "area_percent_of_strongest": 7, "kinetic_energy_and_motion": "O 97%"}, {"frequency_cm-1": 421, "symmetry": "B", "area_percent_of_strongest": 2, "kinetic_energy_and_motion": "O 92%"}, {"frequency_cm-1": 428, "symmetry": "A", "area_percent_of_strongest": 5, "kinetic_energy_and_motion": "O 94%"}, {"frequency_cm-1": 466, "symmetry": "B", "area_percent_of_strongest": 4, "kinetic_energy_and_motion": "O 93%"}, {"frequency_cm-1": 470, "symmetry": "B", "area_percent_of_strongest": 2, "kinetic_energy_and_motion": "O 95%"}, {"frequency_cm-1": 477, "symmetry": "A", "area_percent_of_strongest": 10, "kinetic_energy_and_motion": "O 90%"}, {"frequency_cm-1": 484, "symmetry": "B", "area_percent_of_strongest": 3, "kinetic_energy_and_motion": "O 94%"}, {"frequency_cm-1": 500, "symmetry": "A", "area_percent_of_strongest": 4, "kinetic_energy_and_motion": "O 96%"}, {"frequency_cm-1": 521, "symmetry": "A", "area_percent_of_strongest": 7, "kinetic_energy_and_motion": "O 98%"}, {"frequency_cm-1": 550, "symmetry": "B", "area_percent_of_strongest": 1, "kinetic_energy_and_motion": "O 96%"}, {"frequency_cm-1": 585, "symmetry": "B", "area_percent_of_strongest": 1, "kinetic_energy_and_motion": "O 94%"}, {"frequency_cm-1": 608, "symmetry": "A", "area_percent_of_strongest": 9, "kinetic_energy_and_motion": "O 94%"}, {"frequency_cm-1": 618, "symmetry": "B", "area_percent_of_strongest": 10, "kinetic_energy_and_motion": "O 96%"}, {"frequency_cm-1": 626, "symmetry": "A", "area_percent_of_strongest": 11, "kinetic_energy_and_motion": "O 97%"}, {"frequency_cm-1": 643, "symmetry": "A", "area_percent_of_strongest": 30, "kinetic_energy_and_motion": "O 97%"}, {"frequency_cm-1": 665, "symmetry": "B", "area_percent_of_strongest": 3, "kinetic_energy_and_motion": "O 96%"}, {"frequency_cm-1": 723, "symmetry": "A", "area_percent_of_strongest": 18, "kinetic_energy_and_motion": "O 94%; stretches W–O"}, {"frequency_cm-1": 723, "symmetry": "B", "area_percent_of_strongest": 7, "kinetic_energy_and_motion": "O 94%; stretches W–O"}, {"frequency_cm-1": 747, "symmetry": "A", "area_percent_of_strongest": 7, "kinetic_energy_and_motion": "O 94%; stretches W–O"}, {"frequency_cm-1": 763, "symmetry": "B", "area_percent_of_strongest": "<1", "kinetic_energy_and_motion": "O 93%; stretches W–O"}, {"frequency_cm-1": 841, "symmetry": "A", "area_percent_of_strongest": 2, "kinetic_energy_and_motion": "O 91%; stretches W–O"}, {"frequency_cm-1": 859, "symmetry": "B", "area_percent_of_strongest": 3, "kinetic_energy_and_motion": "O 91%; stretches W–O"}, {"frequency_cm-1": 875, "symmetry": "A", "area_percent_of_strongest": 14, "kinetic_energy_and_motion": "O 91%; stretches W–O"}, {"frequency_cm-1": 886, "symmetry": "B", "area_percent_of_strongest": 8, "kinetic_energy_and_motion": "O 91%; stretches W–O"}, {"frequency_cm-1": 932, "symmetry": "B", "area_percent_of_strongest": 5, "kinetic_energy_and_motion": "O 96%; stretches W–O"}, {"frequency_cm-1": 934, "symmetry": "A", "area_percent_of_strongest": 9, "kinetic_energy_and_motion": "O 97%; stretches W–O"}, {"frequency_cm-1": 939, "symmetry": "B", "area_percent_of_strongest": 17, "kinetic_energy_and_motion": "O 96%; stretches W–O"}, {"frequency_cm-1": 951, "symmetry": "A", "area_percent_of_strongest": 100, "kinetic_energy_and_motion": "O 95%; stretches W–O"}], "optical_modes_by_where_symmetry_allows_them": {"Raman and infrared": "38A + 37B"}, "mean_electronic_permittivity": 4.16}, "ground_state": {"method": "r²SCAN", "program": "dft", "energy_above_hull_meV_per_atom": 8, "magnetic_order": "none"}, "notes_on_the_results": {"notes": ["Its lines under 50 cm⁻¹ aren't counted among the strongest, in the shares or in the efficiencies. They lie close to the laser's own line, and their areas go nearly as the inverse square of an unsure frequency. As calculated, and in percent of the strongest line above 50 cm⁻¹, those areas are 43 at 44 and 7 at 49 cm⁻¹.", "In the vibration at 951 cm⁻¹, with the largest move of an atom taken as 0.1 Å, the first-order changes of length include 0.00 to +0.11 Å for W–O (1.74 to 2.09 Å long, and changing most at 1.75) and −0.07 to 0.00 Å for Ba–O (2.72 to 3.23 Å long, and changing most at 2.79).", "For the three strongest lines above 50 cm⁻¹, the sites with at least 15% of the kinetic energy are: O6 (36%), O9 (25%) and O5 (18%) in the A line at 951 cm⁻¹; O4 (49%) and O1 (34%) in the A line at 643 cm⁻¹; O4 (41%) in the A line at 272 cm⁻¹. An element's sites are numbered in the structure's order.", "The remaining notes are on the crystal's structure and ground state.", "The crystal lies 8 meV per atom above another structure of this formula, in space group Pnma."]}, "run_times": {"this_property": ["r²SCAN DFPT Γ-point phonons, permittivity and Born charges with their ground state (26 atoms, 24 k-points, further k-points of its own for the field's response): 88 s on 16 vCPUs (AMD EPYC).", "r²SCAN DFPT Raman tensors and χ⁽²⁾ with their ground state (26 atoms, 18 k-points, 36-point k-mesh for the density and further k-points of its own for the field's response): 2.0 min on 16 vCPUs (AMD EPYC).", "Together these used 56 vCPU-minutes."]}}